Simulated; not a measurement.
{"formula": "Cu2HgSiTe3S", "space_group": "Cm", "property": "point defect", "of": {"defect": "N on S's site"}, "method": {"name": "r²SCAN+rVV10 supercell at one k-point, searched from several starting structures in PBEsol, corrected for its size, and set against HSE06's band edges", "program": "VASP 6.6.1, with our DFT code for the band edges and the permittivity, and pydefect 0.10.1 for the correction", "known_error": "Twenty-four acceptors' levels were 0.26 eV from measured ones on average, and mostly too deep; formation energies were 0.5 eV off for Schottky and Frenkel pairs, nearly all in halides, and a like calculation of neutral oxygen vacancies was 0.8 eV off."}, "notes": ["Charges from +1 to −1 were calculated, in a supercell of 48 atoms whose images lie 11.0 Å apart. There, at one mean-value k-point, away from Γ, VASP relaxed nine defect structures with PBEsol, and then, with r²SCAN+rVV10, the best at each charge that the defect held. A relaxation stops, often at its first step in the second functional, once it is predicted to gain under 4 meV more in the first or 8 meV in the second, and that gain is counted. One that runs out of steps may have up to 50 meV left. The size correction (after Kumagai and Oba) uses a static permittivity of 12.1 to 16.6 by axis, from our DFT code's perturbation theory with r²SCAN. That functional gives this crystal a direct gap of only 0.38 eV, so the permittivity is a rough one, from a coarse k-mesh that avoids the points of high symmetry.", "N₂ is taken as no richer than at 1000 K and 1 bar, and all else is at 0 K.", "Only the nearest neighbours are listed, so longer bonds may be left out.", "The remaining notes are on the crystal's structure and ground state.", "r²SCAN+rVV10 puts Cu's and Ag's filled d levels too high, so such a compound's gap is typically 0.6 to 1.1 eV too narrow, and can close."], "caution": "Some of these results are doubtful; see the notes after them.", "values": {"host_band_gap_eV": 0.79, "stable_charges": [0, -1], "transition_levels": [{"charges": "0/-1", "above_valence_band_eV": 0.02, "below_conduction_band_eV": 0.77, "kind": "shallow acceptor"}], "formation_energy_with_fermi_level_at_valence_band_top_eV": {"0": 3.14, "-1": 3.16}, "formation_energy_with_fermi_level_in_mid_gap_eV": 2.77, "growth_for_these_energies": {"favours_the_defect": "most", "chemical_potentials_from_elements_at_0_K_eV": {"N": -2.16, "S": -1.0}, "in_equilibrium_with": ["the phases into which the crystal would decompose, in its place", "solid Cu₄Si from our own calculations", "solid SiS₂ from the Materials Project", "solid Cu₅Si₂S₇ (structure by analogy)", "solid Si₃N₄ from the Materials Project"]}}, "structure": {"cell": {"a": 8.411, "b": 8.466, "c": 7.002, "beta": 125.91}, "sites": [["Cu", "4b", 0, 0.2233, 0], ["Hg", "2a", 0.5018, 0, 0.4775], ["Si", "2a", 0.0093, 0, 0.455], ["Te", "2a", 0.6353, 0, 0.1895], ["Te", "4b", 0.1296, 0.2261, 0.7465], ["S", "2a", 0.0992, 0, 0.2227]], "relaxed_in": "r²SCAN+rVV10", "starting_structure": "a calculated one from the Open Quantum Materials Database"}, "ground_state": {"method": "r²SCAN+rVV10", "program": "our DFT code", "energy_above_hull_meV_per_atom": 45, "magnetic_order": "none"}, "notes_on_the_results": {"notes": ["Aligned by the mean electrostatic potential, HSE06's valence-band top lies 0.44 eV below r²SCAN+rVV10's, and its conduction-band bottom 0.13 eV above r²SCAN+rVV10's, whose gap is 0.22 eV with the supercell's settings. These values leave out spin–orbit coupling, which narrows the ground state's gap by 0.06 eV. Unless it is said below, a deep level stays put while those edges move, so its depth changes by that edge's shift.", "The level (0/−1) is shallow: no deeper state of its hole was found by a search that began in PBEsol, and a hydrogen-like model with a calculated band mass of 0.33 free-electron masses binds it by roughly 0.021 eV.", "At a charge of −1, it has 1 Si at 1.69 Å, 2 Cu at 1.96 Å and 1 Hg at 2.30 Å, where S had 1 Si at 2.16 Å, 2 Cu at 2.27 Å and 1 Hg at 2.75 Å.", "These energies put the crystal 45 meV per atom above its competing phases of other formulas, so it is taken as level with them, which narrows the chemical potentials' range or fixes them.", "At a charge of +1 at least one starting structure didn't settle, or rearranged the whole cell, and is left out."]}, "run_times": {"this_property": ["Our DFT code, r²SCAN single point, 2 runs (8 atoms): 10 s (48 k-points) and 29 s (200 k-points) on 4 vCPUs (AMD EPYC).", "Our DFT code, r²SCAN single point with band energies (8 atoms, 120 k-points, bands at 172 k-points): 16 s on 16 vCPUs (AMD EPYC).", "Our DFT code, r²SCAN single point with band energies (8 atoms, 120 k-points, bands at 10 k-points): 18 s on 4 vCPUs (AMD EPYC).", "Our DFT code, HSE06 single point with band energies, 2 runs (8 atoms, 75 k-points): 2.0 min (bands at 2 k-points) and 2.6 min (bands at 5 k-points) on 16 vCPUs (AMD EPYC).", "Our DFT code, HSE06 single point (8 atoms, 75 k-points): 38 s on 16 vCPUs (AMD EPYC).", "Our DFT code, r²SCAN single point with band energies (8 atoms, 100 k-points, bands at 4 k-points): 21 s on 4 vCPUs (Intel Xeon Platinum 8488C).", "Our DFT code, r²SCAN DFPT permittivity and Born charges with their ground state (8 atoms, 45 k-points): 9.5 min on 4 vCPUs (Intel Xeon 6975P-C).", "Our DFT code, r²SCAN DFPT Γ-point phonons with their ground state (8 atoms, 45 k-points): 36 min on 4 vCPUs (AMD EPYC 9R45).", "pydefect, finite-size charge corrections, 8 runs: 1 to 3 s each on 4 vCPUs (AMD EPYC), summing to 21 s.", "Its runs, timed or not, include those on the perfect crystal, and any on an element, but not those behind its hull of competing phases."]}}